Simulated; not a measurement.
{"formula": "CrNi2Rh", "space_group": "P4/mmm", "property": "magnetic ground state among collinear orders", "method": {"name": "r²SCAN", "program": "dft", "known_error": "On metals of V to Ni other than oxides and halides in our tests, it told rightly whether a magnet has a net moment or is an antiferromagnet in 82 of 96, made strong magnets' net moments 14% too large on average, and gave moments to 13 of 22 that have no magnetic order. Its competing phases and elements may have used any of our builds. Put on one zero, their energies agreed within 0.13 meV per atom in nine of ten, but about one magnetic run in fifty ended in another state."}, "notes": ["The moments are spins alone, and a site's is that within a sphere whose radius is about 0.4 of its atom's shortest bond.", "The polarisation is averaged over about 0.1 eV.", "Moments that are too large can reverse the polarisation's sign, as they do in iron.", "r²SCAN puts the magnetic metals Cr, Fe and Co too low in energy beside many of their compounds, so one that has been made can seem unstable, most of all where that element is among its competing phases.", "In our tests r²SCAN made most magnetic metals' net moments too large, a few by over half. A weak moment can be several times too large, and even a large one may not be real."], "caution": "Some of these results are doubtful; see the notes after them.", "values": {"magnetic_order": "ferrimagnetic", "kind_of_order_is_decided_in_this_method": true, "net_moment_μB_per_formula_unit": 1.32, "magnetisation_T": 0.32, "site_moments_μB": {"Cr": 2.63, "Ni": -0.56, "Rh": -0.43}, "spin_polarisation_at_fermi_level_percent": 82, "list_of_orders": [{"order": "parallel spins on Cr with Ni opposed", "energy_meV_per_magnetic_atom": 0}, {"order": "spins opposed in all of the Cr–Cr pairs at 3.61 Å and all at 3.66 Å", "energy_meV_per_magnetic_atom": 20}, {"order": "spins opposed in none of the Cr–Cr pairs at 3.61 Å and half at 3.66 Å", "energy_meV_per_magnetic_atom": 22}, {"order": "spins opposed in all of the Cr–Cr pairs at 3.61 Å and none at 3.66 Å", "energy_meV_per_magnetic_atom": 51}]}, "structure": {"cell": {"a": 3.61, "c": 3.669}, "sites": [["Cr", "1a", 0, 0, 0], ["Ni", "2e", 0, 0.5, 0.5], ["Rh", "1c", 0.5, 0.5, 0]], "relaxed_in": "r²SCAN", "starting_structure": "a calculated one from the Alexandria database"}, "ground_state": {"method": "r²SCAN", "program": "dft", "energy_above_hull_meV_per_atom": 41}, "notes_on_the_results": {"notes": ["By their coarse meshes of k-points, the list's energies can be several meV off.", "Spins are parallel out to 2.55 Å, and opposed in all of the Cr–Ni pairs at 2.57 Å and in none of the Cr–Cr pairs at 3.61 Å.", "This is the lowest state found from nine collinear starts. The list's distances and energies, per Cr or Ni atom, are from rougher runs with fewer k-points, on the structure relaxed from parallel spins. With the two compared states relaxed and with the full k-points, the best other state whose large spins aren't parallel lies 18.2 meV per Cr or Ni atom higher. The list leaves out further states, from +54 up."]}}